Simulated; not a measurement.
{"series": "Core levels after adsorption of OHx on hydroxylated monoclinic HfO₂(001), with 7.6 bridging OH per nm²", "what_changes": "the number of H", "about": "These values are gathered from the members' own records, and the series may have further members that aren't given here. A pair of members is compared in the methods that have both. The methods disagree on it if two put it in opposite orders, each by more than any stated margin, and it's otherwise too close to tell if one is within that margin. Signs are counted likewise. A percentage is null where the mean size is within the margin. Agreement between methods doesn't show that they're right.", "quantities": [{"quantity": "O 1s binding energy from the clean face's vacuum level, in eV", "methods_and_checks": ["Plane-wave PAW DFT in VASP 6.6.1, as the difference of total energies with and without a core hole, corrected on a surface for the hole's periodic images. Each functional takes the same structure, which r²SCAN+rVV10 in our DFT code relaxed, mostly from a learned potential's proposal. Each element's binding energies are tied to one measured line, so the functionals' agreement on their size shows little, and it's their changes between members that test them. The runs have a frozen core, and on our test molecules r²SCAN's 2p shifts of Al, Si, P and S were on average 6 to 7% larger than all-electron PySCF's, by up to 0.6 eV, and some metals' were off by as large a share or more. A small shift whose initial- and final-state parts nearly cancel can be off by a larger one. A member with unlike atoms of an element gives the sort that its note names. Unless the quantity names an element, that atom can be of another element from one member to the next, as the one that binds comes first. Outside metals each face has its own zero, its vacuum level, so a change of binding energy between faces includes that of their potentials, and spectra wouldn't show it as it stands. Members can differ in their site and coverage, and their own records have the known errors."], "members": [{"member": "O", "note": "1s of O, bonded to O and Hf of the surface; its own record has a doubt; its sort is unchecked against measurements. Its energy was slow to settle, probably as electrons drifted into a level that the hole pulls down, so every functional's value may include some or all of that transfer.", "r²SCAN": 536.73, "HSE06": 536.84, "PBEsol": 536.81}, {"member": "H2O", "note": "1s of O in H2O, bonded to 2 H, and to Hf of the surface; its sort is unchecked against measurements", "r²SCAN": 538.94, "HSE06": 538.97, "PBEsol": 538.79}], "agreement": {"margin": 0.1, "all methods": {"on_each_member's_sign": {"agree": 2, "disagree": 0}, "on_each_pair's_order": {"agree": 1, "disagree": 0}}, "HSE06 against r²SCAN": {"on_each_member's_sign": {"agree": 2, "disagree": 0}, "on_each_pair's_order": {"agree": 1, "disagree": 0}, "mean_difference": 0.07, "mean_absolute_difference_as_percent_of_the_mean_size": 0.0, "mean_absolute_difference_in_changes_between_members_as_percent_of_their_mean_size": 3.6}, "PBEsol against r²SCAN": {"on_each_member's_sign": {"agree": 2, "disagree": 0}, "on_each_pair's_order": {"agree": 1, "disagree": 0}, "mean_difference": -0.035, "mean_absolute_difference_as_percent_of_the_mean_size": 0.0, "mean_absolute_difference_in_changes_between_members_as_percent_of_their_mean_size": 10.4}}}, {"quantity": "shift from the substrate's own line, of a surface atom that the species has changed, in eV", "methods_and_checks": ["Plane-wave PAW DFT in VASP 6.6.1, as the difference of total energies with and without a core hole, corrected on a surface for the hole's periodic images. Each functional takes the same structure, which r²SCAN+rVV10 in our DFT code relaxed, mostly from a learned potential's proposal. Each element's binding energies are tied to one measured line, so the functionals' agreement on their size shows little, and it's their changes between members that test them. The runs have a frozen core, and on our test molecules r²SCAN's 2p shifts of Al, Si, P and S were on average 6 to 7% larger than all-electron PySCF's, by up to 0.6 eV, and some metals' were off by as large a share or more. A small shift whose initial- and final-state parts nearly cancel can be off by a larger one. A member with unlike atoms of an element gives the sort that its note names. Unless the quantity names an element, that atom can be of another element from one member to the next, as the one that binds comes first. Outside metals each face has its own zero, its vacuum level, so a change of binding energy between faces includes that of their potentials, and spectra wouldn't show it as it stands. Members can differ in their site and coverage, and their own records have the known errors."], "members": [{"member": "O", "note": "4f7/2 of surface Hf bonded to 6 O, and to O of the species; its sort is unchecked against measurements", "r²SCAN": 0.12, "HSE06": 0.14, "PBEsol": 0.12}, {"member": "H2O", "note": "4f7/2 of surface Hf bonded to 6 O, and to O of the species; its sort is unchecked against measurements", "r²SCAN": 0.11, "HSE06": 0.11, "PBEsol": 0.1}], "agreement": {"margin": 0.1, "all methods": {"on_each_member's_sign": {"agree": 1, "disagree": 0, "too_close_to_tell": 1}, "on_each_pair's_order": {"agree": 0, "disagree": 0, "too_close_to_tell": 1}}, "HSE06 against r²SCAN": {"on_each_member's_sign": {"agree": 2, "disagree": 0}, "on_each_pair's_order": {"agree": 0, "disagree": 0, "too_close_to_tell": 1}, "mean_difference": 0.01, "mean_absolute_difference_as_percent_of_the_mean_size": 8.7, "mean_absolute_difference_in_changes_between_members_as_percent_of_their_mean_size": null}, "PBEsol against r²SCAN": {"on_each_member's_sign": {"agree": 1, "disagree": 0, "too_close_to_tell": 1}, "on_each_pair's_order": {"agree": 0, "disagree": 0, "too_close_to_tell": 1}, "mean_difference": -0.005, "mean_absolute_difference_as_percent_of_the_mean_size": 4.3, "mean_absolute_difference_in_changes_between_members_as_percent_of_their_mean_size": null}}}]}